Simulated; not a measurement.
{"material": "amorphous Be₀.₆Si₀.₄O₁.₄ on GaN", "family": "amorphous insulators on GaN and silicon carbide", "design": {"channel": "GaN", "host": "Be", "guest": "Si", "share": 0.4, "nitrogen": 0}, "what": "one periodic stack of amorphous Be₀.₆Si₀.₄O₁.₄ and GaN(0001), with two interfaces", "formula": "Be34Ga120H18N120O89Si23", "method": "Quenched from the melt with the learned potential PET-MAD, and partly relaxed in r²SCAN with the channel's inner planes held. The barriers use this stack's line-up, HSE06 edges for the channel, and dielectric-dependent PBE0 edges for the vibrating glass. The channel is two mirrored halves, whose backs are capped with hydrogen and face each other across a gap.", "check_against_measurements": {"summary": "Barriers for holes were compared with 18 photoemission values from three groups, mostly of simple oxides on GaN. A change of insulator within one group's values was 0.63 eV off, against 1.03 eV for predicting no change, but among the metal oxides alone it was hardly better than predicting no change. Barriers for electrons failed the same check (1.6 eV off, no better than no change), and oxynitrides, the interface's own dipole and the other properties are unchecked.", "properties": {"barrier for holes": {"bar": "missed, with an error in a change of 0.63 eV, where 0.5 was allowed and predicting no change gives 1.03", "least_change_taken_as_resolved": "0.65 eV"}}, "failed": {"barrier for electrons": "an error in a change of 1.63 eV, against a bar of 0.50 and 1.60 for predicting no change"}}, "known_limit": "Against 12 measured cases on GaN and SiC, ten of this method's conduction edges were within about 0.8 eV, as often high as low. MgO's was about 3 eV too low, and that of an oxide of Al and Ti 1.5 eV too high. So a change in the barrier for electrons between insulators was no better than predicting none.", "caveats": ["By our own rule, a cell is partly crystallised if its cations' strongest Bragg peak is over half a perfect crystal's. Glassy ones have 0.15 to 0.4 of it, and some lie between.", "The hybrid's gaps of these glasses can miss those of real films by about 2 eV either way. Silica's is 9.9 eV against a measured 8.9 (Afanas'ev and Stesmans, 2000), and MgO's barriers on GaN are 2.3 eV for holes and 0.1 for electrons, against a measured 1.2 and 2.8 (Supardan and colleagues, 2019)."], "quench_ps": 13.8, "partly_crystallised": false, "strongest_bragg_peak_of_the_cations": 0.199, "barriers_ev": {"electrons": 3.92, "holes": 1.612}, "r2scan_gap_at_one_k_point_ev": 1.958, "largest_force_left_ev_angstrom": 0.164, "structure_from_learned_potential": {"lattice_angstrom": [[9.567, 5.524, 0.0], [-9.567, 5.524, 0.0], [0.0, 0.0, 48.201]], "sites_fractional": [["Ga", 0.9962, 0.4974, 0.5812], ["Ga", 0.1696, 0.8351, 0.5825], ["Ga", 0.9934, 0.9961, 0.5808], ["Ga", 0.1602, 0.3293, 0.5833], ["Ga", 0.3227, 0.6573, 0.5819], ["Ga", 0.3301, 0.169, 0.5833], ["Ga", 0.5009, 0.5021, 0.5839], ["Ga", 0.6587, 0.8348, 0.5814], ["Ga", 0.4964, 0.004, 0.5781], ["Ga", 0.6712, 0.3322, 0.5846], ["Ga", 0.8327, 0.6699, 0.5827], ["Ga", 0.8312, 0.163, 0.5768], ["N", 0.1612, 0.665, 0.5684], ["N", 0.3287, 0.0042, 0.5677], ["N", 0.1621, 0.1657, 0.5694], ["N", 0.3308, 0.4948, 0.5697], ["N", 0.4887, 0.8283, 0.569], ["N", 0.5031, 0.3345, 0.5711], ["N", 0.6646, 0.6699, 0.5695], ["N", 0.8262, 0.9939, 0.5662], ["N", 0.6666, 0.1687, 0.5671], ["N", 0.8303, 0.5007, 0.5695], ["N", 0.0021, 0.8326, 0.5692], ["N", 0.9985, 0.3329, 0.5671], ["Ga", 0.1659, 0.6667, 0.5282], ["Ga", 0.3315, 0.0006, 0.5278], ["Ga", 0.1663, 0.167, 0.5287], ["Ga", 0.3331, 0.4989, 0.5288], ["Ga", 0.4985, 0.832, 0.5281], ["Ga", 0.5009, 0.3335, 0.5295], ["Ga", 0.6665, 0.667, 0.5288], ["Ga", 0.8325, 0.9985, 0.5268], ["Ga", 0.6669, 0.1682, 0.5272], ["Ga", 0.8326, 0.4997, 0.5288], ["Ga", 0.0005, 0.8328, 0.5286], ["Ga", 0.0012, 0.3342, 0.5274], ["N", 0.0, 0.5, 0.5149], ["N", 0.1667, 0.8333, 0.5149], ["N", 0.0, 0.0, 0.5149], ["N", 0.1667, 0.3333, 0.5149], ["N", 0.3333, 0.6667, 0.5149], ["N", 0.3333, 0.1667, 0.5149], ["N", 0.5, 0.5, 0.5149], ["N", 0.6667, 0.8333, 0.5149], ["N", 0.5, 0.0, 0.5149], ["N", 0.6667, 0.3333, 0.5149], ["N", 0.8333, 0.6667, 0.5149], ["N", 0.8333, 0.1667, 0.5149], ["Ga", 0.0, 0.5, 0.4743], ["Ga", 0.1667, 0.8333, 0.4743], ["Ga", 0.0, 0.0, 0.4743], ["Ga", 0.1667, 0.3333, 0.4743], ["Ga", 0.3333, 0.6667, 0.4743], ["Ga", 0.3333, 0.1667, 0.4743], ["Ga", 0.5, 0.5, 0.4743], ["Ga", 0.6667, 0.8333, 0.4743], ["Ga", 0.5, 0.0, 0.4743], ["Ga", 0.6667, 0.3333, 0.4743], ["Ga", 0.8333, 0.6667, 0.4743], ["Ga", 0.8333, 0.1667, 0.4743], ["N", 0.1667, 0.6667, 0.4611], ["N", 0.3333, 1.0, 0.4611], ["N", 0.1667, 0.1667, 0.4611], ["N", 0.3333, 0.5, 0.4611], ["N", 0.5, 0.8333, 0.4611], ["N", 0.5, 0.3333, 0.4611], ["N", 0.6667, 0.6667, 0.4611], ["N", 0.8333, 1.0, 0.4611], ["N", 0.6667, 0.1667, 0.4611], ["N", 0.8333, 0.5, 0.4611], ["N", 0.0, 0.8333, 0.4611], ["N", 1.0, 0.3333, 0.4611], ["Ga", 0.1667, 0.6667, 0.4205], ["Ga", 0.3333, 1.0, 0.4205], ["Ga", 0.1667, 0.1667, 0.4205], ["Ga", 0.3333, 0.5, 0.4205], ["Ga", 0.5, 0.8333, 0.4205], ["Ga", 0.5, 0.3333, 0.4205], ["Ga", 0.6667, 0.6667, 0.4205], ["Ga", 0.8333, 1.0, 0.4205], ["Ga", 0.6667, 0.1667, 0.4205], ["Ga", 0.8333, 0.5, 0.4205], ["Ga", 0.0, 0.8333, 0.4205], ["Ga", 1.0, 0.3333, 0.4205], ["N", 0.0, 0.5, 0.4072], ["N", 0.1667, 0.8333, 0.4072], ["N", 0.0, 0.0, 0.4072], ["N", 0.1667, 0.3333, 0.4072], ["N", 0.3333, 0.6667, 0.4072], ["N", 0.3333, 0.1667, 0.4072], ["N", 0.5, 0.5, 0.4072], ["N", 0.6667, 0.8333, 0.4072], ["N", 0.5, 0.0, 0.4072], ["N", 0.6667, 0.3333, 0.4072], ["N", 0.8333, 0.6667, 0.4072], ["N", 0.8333, 0.1667, 0.4072], ["Ga", 0.0, 0.5, 0.3666], ["Ga", 0.1667, 0.8333, 0.3666], ["Ga", 0.0, 0.0, 0.3666], ["Ga", 0.1667, 0.3333, 0.3666], ["Ga", 0.3333, 0.6667, 0.3666], ["Ga", 0.3333, 0.1667, 0.3666], ["Ga", 0.5, 0.5, 0.3666], ["Ga", 0.6667, 0.8333, 0.3666], ["Ga", 0.5, 0.0, 0.3666], ["Ga", 0.6667, 0.3333, 0.3666], ["Ga", 0.8333, 0.6667, 0.3666], ["Ga", 0.8333, 0.1667, 0.3666], ["N", 0.1667, 0.6667, 0.3533], ["N", 0.3333, 1.0, 0.3533], ["N", 0.1667, 0.1667, 0.3533], ["N", 0.3333, 0.5, 0.3533], ["N", 0.5, 0.8333, 0.3533], ["N", 0.5, 0.3333, 0.3533], ["N", 0.6667, 0.6667, 0.3533], ["N", 0.8333, 1.0, 0.3533], ["N", 0.6667, 0.1667, 0.3533], ["N", 0.8333, 0.5, 0.3533], ["N", 0.0, 0.8333, 0.3533], ["N", 1.0, 0.3333, 0.3533], ["H", 0.3333, 1.0, 0.3321], ["H", 0.1667, 0.1667, 0.3321], ["H", 0.3333, 0.5, 0.3321], ["H", 0.5, 0.8333, 0.3321], ["H", 0.6667, 0.6667, 0.3321], ["H", 0.6667, 0.1667, 0.3321], ["H", 0.8333, 0.5, 0.3321], ["H", 0.0, 0.8333, 0.3321], ["H", 1.0, 0.3333, 0.3321], ["Ga", 0.9988, 0.5007, 0.0022], ["Ga", 0.164, 0.8325, 0.0032], ["Ga", 0.0041, 0.0009, 0.0021], ["Ga", 0.1668, 0.3361, 0.0001], ["Ga", 0.3333, 0.6713, 0.9986], ["Ga", 0.333, 0.1694, 0.0025], ["Ga", 0.4983, 0.4975, 0.9954], ["Ga", 0.6766, 0.8351, 0.9956], ["Ga", 0.5079, 0.0128, 0.999], ["Ga", 0.6683, 0.3377, 0.0043], ["Ga", 0.8325, 0.6684, 0.0031], ["Ga", 0.8361, 0.166, 0.0006], ["N", 0.168, 0.6673, 0.0145], ["N", 0.3349, 0.0006, 0.0131], ["N", 0.1657, 0.1701, 0.0145], ["N", 0.3364, 0.5047, 0.0116], ["N", 0.5073, 0.84, 0.0092], ["N", 0.5001, 0.3376, 0.0139], ["N", 0.6601, 0.6643, 0.0119], ["N", 0.8344, 0.9977, 0.0132], ["N", 0.6731, 0.1715, 0.0146], ["N", 0.8353, 0.5032, 0.0156], ["N", 0.9995, 0.833, 0.0159], ["N", 0.0013, 0.3352, 0.0133], ["Ga", 0.1673, 0.6665, 0.0545], ["Ga", 0.3343, 0.0003, 0.054], ["Ga", 0.1661, 0.1672, 0.0545], ["Ga", 0.3347, 0.501, 0.0528], ["Ga", 0.5019, 0.8344, 0.0522], ["Ga", 0.4999, 0.3353, 0.0542], ["Ga", 0.664, 0.666, 0.053], ["Ga", 0.8326, 0.9986, 0.0536], ["Ga", 0.6677, 0.1667, 0.0546], ["Ga", 0.8341, 0.5008, 0.0553], ["Ga", 0.9998, 0.8333, 0.0553], ["Ga", 0.0003, 0.3331, 0.054], ["N", 0.0, 0.5, 0.0672], ["N", 0.1667, 0.8333, 0.0672], ["N", 0.0, 0.0, 0.0672], ["N", 0.1667, 0.3333, 0.0672], ["N", 0.3333, 0.6667, 0.0672], ["N", 0.3333, 0.1667, 0.0672], ["N", 0.5, 0.5, 0.0672], ["N", 0.6667, 0.8333, 0.0672], ["N", 0.5, 0.0, 0.0672], ["N", 0.6667, 0.3333, 0.0672], ["N", 0.8333, 0.6667, 0.0672], ["N", 0.8333, 0.1667, 0.0672], ["Ga", 0.0, 0.5, 0.1078], ["Ga", 0.1667, 0.8333, 0.1078], ["Ga", 0.0, 0.0, 0.1078], ["Ga", 0.1667, 0.3333, 0.1078], ["Ga", 0.3333, 0.6667, 0.1078], ["Ga", 0.3333, 0.1667, 0.1078], ["Ga", 0.5, 0.5, 0.1078], ["Ga", 0.6667, 0.8333, 0.1078], ["Ga", 0.5, 0.0, 0.1078], ["Ga", 0.6667, 0.3333, 0.1078], ["Ga", 0.8333, 0.6667, 0.1078], ["Ga", 0.8333, 0.1667, 0.1078], ["N", 0.1667, 0.6667, 0.121], ["N", 0.3333, 1.0, 0.121], ["N", 0.1667, 0.1667, 0.121], ["N", 0.3333, 0.5, 0.121], ["N", 0.5, 0.8333, 0.121], ["N", 0.5, 0.3333, 0.121], ["N", 0.6667, 0.6667, 0.121], ["N", 0.8333, 1.0, 0.121], ["N", 0.6667, 0.1667, 0.121], ["N", 0.8333, 0.5, 0.121], ["N", 0.0, 0.8333, 0.121], ["N", 1.0, 0.3333, 0.121], ["Ga", 0.1667, 0.6667, 0.1616], ["Ga", 0.3333, 1.0, 0.1616], ["Ga", 0.1667, 0.1667, 0.1616], ["Ga", 0.3333, 0.5, 0.1616], ["Ga", 0.5, 0.8333, 0.1616], ["Ga", 0.5, 0.3333, 0.1616], ["Ga", 0.6667, 0.6667, 0.1616], ["Ga", 0.8333, 1.0, 0.1616], ["Ga", 0.6667, 0.1667, 0.1616], ["Ga", 0.8333, 0.5, 0.1616], ["Ga", 0.0, 0.8333, 0.1616], ["Ga", 1.0, 0.3333, 0.1616], ["N", 0.0, 0.5, 0.1749], ["N", 0.1667, 0.8333, 0.1749], ["N", 0.0, 0.0, 0.1749], ["N", 0.1667, 0.3333, 0.1749], ["N", 0.3333, 0.6667, 0.1749], ["N", 0.3333, 0.1667, 0.1749], ["N", 0.5, 0.5, 0.1749], ["N", 0.6667, 0.8333, 0.1749], ["N", 0.5, 0.0, 0.1749], ["N", 0.6667, 0.3333, 0.1749], ["N", 0.8333, 0.6667, 0.1749], ["N", 0.8333, 0.1667, 0.1749], ["Ga", 0.0, 0.5, 0.2155], ["Ga", 0.1667, 0.8333, 0.2155], ["Ga", 0.0, 0.0, 0.2155], ["Ga", 0.1667, 0.3333, 0.2155], ["Ga", 0.3333, 0.6667, 0.2155], ["Ga", 0.3333, 0.1667, 0.2155], ["Ga", 0.5, 0.5, 0.2155], ["Ga", 0.6667, 0.8333, 0.2155], ["Ga", 0.5, 0.0, 0.2155], ["Ga", 0.6667, 0.3333, 0.2155], ["Ga", 0.8333, 0.6667, 0.2155], ["Ga", 0.8333, 0.1667, 0.2155], ["N", 0.1667, 0.6667, 0.2288], ["N", 0.3333, 1.0, 0.2288], ["N", 0.1667, 0.1667, 0.2288], ["N", 0.3333, 0.5, 0.2288], ["N", 0.5, 0.8333, 0.2288], ["N", 0.5, 0.3333, 0.2288], ["N", 0.6667, 0.6667, 0.2288], ["N", 0.8333, 1.0, 0.2288], ["N", 0.6667, 0.1667, 0.2288], ["N", 0.8333, 0.5, 0.2288], ["N", 0.0, 0.8333, 0.2288], ["N", 1.0, 0.3333, 0.2288], ["H", 0.3333, 1.0, 0.25], ["H", 0.1667, 0.1667, 0.25], ["H", 0.3333, 0.5, 0.25], ["H", 0.5, 0.8333, 0.25], ["H", 0.6667, 0.6667, 0.25], ["H", 0.6667, 0.1667, 0.25], ["H", 0.8333, 0.5, 0.25], ["H", 0.0, 0.8333, 0.25], ["H", 1.0, 0.3333, 0.25], ["O", 0.9545, 0.9009, 0.7536], ["O", 0.9613, 0.824, 0.925], ["O", 0.2805, 0.6736, 0.9619], ["O", 0.8296, 0.6558, 0.9647], ["O", 0.9261, 0.5819, 0.7569], ["Si", 0.1541, 0.3512, 0.9286], ["Si", 0.8125, 0.3165, 0.728], ["O", 0.7914, 0.1413, 0.8049], ["O", 0.3945, 0.0402, 0.8852], ["O", 0.5857, 0.9501, 0.7526], ["O", 0.4575, 0.0849, 0.7441], ["Be", 0.9648, 0.2945, 0.6267], ["O", 0.9059, 0.5205, 0.8598], ["Be", 0.4675, 0.9768, 0.8665], ["O", 0.1352, 0.8025, 0.9641], ["O", 0.9551, 0.4788, 0.8056], ["Be", 0.32, 0.3118, 0.9514], ["O", 0.8502, 0.1493, 0.6152], ["O", 0.4768, 0.3522, 0.6609], ["Be", 0.7006, 0.7096, 0.88], ["O", 0.2261, 0.8477, 0.6193], ["O", 0.5953, 0.8641, 0.8061], ["O", 0.3943, 0.9467, 0.792], ["Be", 0.7777, 0.3772, 0.8684], ["Be", 0.6418, 0.78, 0.823], ["O", 0.6731, 0.6747, 0.8064], ["Si", 0.1068, 0.9664, 0.739], ["O", 0.8643, 0.5281, 0.6599], ["O", 0.1825, 0.3323, 0.962], ["O", 0.1362, 0.5365, 0.7646], ["O", 0.4959, 0.681, 0.9332], ["O", 0.8497, 0.7203, 0.8763], ["Si", 0.558, 0.8249, 0.7742], ["Si", 0.6806, 0.9459, 0.8856], ["O", 0.9373, 0.9659, 0.6167], ["Be", 0.361, 0.9732, 0.6337], ["Si", 0.8297, 0.9293, 0.7452], ["Be", 0.8567, 0.8036, 0.952], ["O", 0.4981, 0.2189, 0.9264], ["O", 0.2212, 0.1754, 0.6733], ["Si", 0.9821, 0.4898, 0.7734], ["Be", 0.5578, 0.9438, 0.6369], ["Be", 0.2845, 0.7579, 0.6321], ["O", 0.6902, 0.8017, 0.7607], ["O", 0.5867, 0.5435, 0.9007], ["O", 0.1511, 0.4623, 0.67], ["O", 0.3839, 0.07, 0.6607], ["O", 0.9867, 0.5299, 0.9638], ["Be", 0.6761, 0.6621, 0.776], ["Be", 0.3415, 0.6321, 0.9363], ["O", 0.0968, 0.807, 0.8795], ["Si", 0.7264, 0.1224, 0.835], ["O", 0.7401, 0.0448, 0.9136], ["Si", 0.2344, 0.9609, 0.8704], ["Be", 0.5146, 0.5509, 0.929], ["Si", 0.6245, 0.2361, 0.9458], ["O", 0.209, 0.984, 0.7641], ["O", 0.7315, 0.8321, 0.9584], ["O", 0.6452, 0.3338, 0.8849], ["Be", 0.6398, 0.6051, 0.8344], ["Si", 0.8234, 0.999, 0.6292], ["O", 0.8311, 0.6724, 0.62], ["O", 0.7623, 0.2712, 0.9284], ["O", 0.9523, 0.3858, 0.7092], ["O", 0.9944, 0.2643, 0.9187], ["Be", 0.8413, 0.5233, 0.9601], ["O", 0.5369, 0.093, 0.9639], ["Si", 0.5569, 0.0364, 0.7293], ["Si", 0.17, 0.2184, 0.7007], ["O", 0.2937, 0.8071, 0.7458], ["Si", 0.0981, 0.9055, 0.9451], ["Be", 0.277, 0.661, 0.7598], ["Be", 0.4865, 0.1986, 0.8933], ["Be", 0.343, 0.794, 0.7161], ["Be", 0.2573, 0.2031, 0.891], ["O", 0.7324, 0.4026, 0.7253], ["O", 0.3236, 0.186, 0.9655], ["O", 0.8231, 0.9928, 0.6616], ["Be", 0.8392, 0.1677, 0.7755], ["O", 0.307, 0.6492, 0.7078], ["O", 0.8014, 0.2845, 0.8473], ["O", 0.7059, 0.1589, 0.7183], ["O", 0.7652, 0.0342, 0.8579], ["O", 0.869, 0.3209, 0.7603], ["O", 0.7096, 0.827, 0.9003], ["Be", 0.4761, 0.9925, 0.6725], ["O", 0.4654, 0.9356, 0.7035], ["O", 0.4179, 0.6835, 0.7686], ["O", 0.1109, 0.8719, 0.7143], ["O", 0.7078, 0.3154, 0.6222], ["O", 0.6682, 0.551, 0.7579], ["O", 0.1259, 0.3377, 0.6209], ["O", 0.2357, 0.0001, 0.9285], ["Be", 0.8541, 0.4144, 0.64], ["Be", 0.1345, 0.66, 0.9584], ["Be", 0.6276, 0.1658, 0.634], ["O", 0.2434, 0.2764, 0.9185], ["O", 0.5192, 0.8937, 0.8823], ["O", 0.6576, 0.8929, 0.6193], ["Be", 0.7895, 0.7546, 0.6933], ["O", 0.8641, 0.0811, 0.7541], ["O", 0.5557, 0.0592, 0.8388], ["Si", 0.833, 0.649, 0.6522], ["O", 0.1708, 0.0634, 0.8759], ["Si", 0.5625, 0.422, 0.8781], ["O", 0.3129, 0.1738, 0.621], ["O", 0.0124, 0.9549, 0.9657], ["Be", 0.9831, 0.7668, 0.7], ["O", 0.5059, 0.0418, 0.6153], ["O", 0.2758, 0.6273, 0.6199], ["O", 0.8459, 0.1471, 0.9637], ["O", 0.2274, 0.5105, 0.9203], ["O", 0.4651, 0.4575, 0.9567], ["O", 0.6032, 0.4698, 0.8471], ["O", 0.2588, 0.3831, 0.7082], ["O", 0.1472, 0.121, 0.7267], ["O", 0.41, 0.2842, 0.8817], ["O", 0.8368, 0.6739, 0.7152], ["Si", 0.5207, 0.5133, 0.6536], ["Si", 0.3497, 0.1946, 0.6534], ["Si", 0.998, 0.3373, 0.682], ["O", 0.6955, 0.3773, 0.9658], ["Be", 0.9499, 0.6698, 0.8666], ["O", 0.6332, 0.72, 0.8523], ["Be", 0.9743, 0.8238, 0.8933], ["O", 0.9227, 0.7875, 0.6722], ["O", 0.897, 0.3002, 0.6564], ["O", 0.993, 0.4596, 0.6192], ["O", 0.8116, 0.9036, 0.7105], ["O", 0.6792, 0.6228, 0.6667], ["Be", 0.8723, 0.0303, 0.6896], ["Be", 0.4126, 0.9799, 0.8217], ["Si", 0.7877, 0.5554, 0.7397], ["Be", 0.3612, 0.117, 0.9421], ["Si", 0.2952, 0.5237, 0.6904], ["Be", 0.1543, 0.4861, 0.63], ["O", 0.4248, 0.5615, 0.6704], ["O", 0.0091, 0.1954, 0.6924], ["O", 0.2921, 0.9242, 0.8426], ["O", 0.624, 0.0733, 0.658], ["Be", 0.9066, 0.4357, 0.8339], ["O", 0.5128, 0.5322, 0.6211], ["Si", 0.3371, 0.9544, 0.7628], ["Be", 0.6454, 0.8032, 0.9308], ["Si", 0.8394, 0.1791, 0.9316], ["O", 0.4043, 0.8567, 0.6509]]}, "structure_after_r2scan": {"lattice_angstrom": [[9.567, 5.524, 0.0], [-9.567, 5.524, 0.0], [0.0, 0.0, 48.201]], "sites_fractional": [["Ga", 0.9983, 0.4972, 0.5814], ["Ga", 0.1721, 0.8348, 0.5828], ["Ga", 0.9958, 0.9957, 0.581], ["Ga", 0.1628, 0.3296, 0.5833], ["Ga", 0.3253, 0.6575, 0.5819], ["Ga", 0.3323, 0.1689, 0.5834], ["Ga", 0.5033, 0.5019, 0.5839], ["Ga", 0.6614, 0.8352, 0.5817], ["Ga", 0.4989, 0.0045, 0.5782], ["Ga", 0.6737, 0.3323, 0.5847], ["Ga", 0.8354, 0.67, 0.5831], ["Ga", 0.8337, 0.1628, 0.5772], ["N", 0.1634, 0.6647, 0.5685], ["N", 0.331, 0.0043, 0.5679], ["N", 0.1643, 0.1654, 0.5695], ["N", 0.3332, 0.4952, 0.5696], ["N", 0.4916, 0.829, 0.5692], ["N", 0.5051, 0.3344, 0.5711], ["N", 0.6675, 0.6703, 0.5697], ["N", 0.8285, 0.994, 0.5663], ["N", 0.6695, 0.169, 0.5672], ["N", 0.8326, 0.5009, 0.5696], ["N", 0.0044, 0.8325, 0.5693], ["N", 0.0005, 0.3327, 0.5672], ["Ga", 0.166, 0.6667, 0.5283], ["Ga", 0.3317, 0.0007, 0.528], ["Ga", 0.1665, 0.167, 0.5288], ["Ga", 0.3333, 0.4988, 0.5289], ["Ga", 0.4988, 0.832, 0.5282], ["Ga", 0.5011, 0.3335, 0.5296], ["Ga", 0.667, 0.6672, 0.5289], ["Ga", 0.8327, 0.9986, 0.527], ["Ga", 0.6673, 0.1683, 0.5274], ["Ga", 0.8329, 0.4999, 0.529], ["Ga", 0.0008, 0.8328, 0.5287], ["Ga", 0.0012, 0.3342, 0.5276], ["N", 0.0, 0.5, 0.5149], ["N", 0.1667, 0.8333, 0.5149], ["N", 0.0, 0.0, 0.5149], ["N", 0.1667, 0.3333, 0.5149], ["N", 0.3333, 0.6667, 0.5149], ["N", 0.3333, 0.1667, 0.5149], ["N", 0.5, 0.5, 0.5149], ["N", 0.6667, 0.8333, 0.5149], ["N", 0.5, 0.0, 0.5149], ["N", 0.6667, 0.3333, 0.5149], ["N", 0.8333, 0.6667, 0.5149], ["N", 0.8333, 0.1667, 0.5149], ["Ga", 0.0, 0.5, 0.4743], ["Ga", 0.1667, 0.8333, 0.4743], ["Ga", 0.0, 0.0, 0.4743], ["Ga", 0.1667, 0.3333, 0.4743], ["Ga", 0.3333, 0.6667, 0.4743], ["Ga", 0.3333, 0.1667, 0.4743], ["Ga", 0.5, 0.5, 0.4743], ["Ga", 0.6667, 0.8333, 0.4743], ["Ga", 0.5, 0.0, 0.4743], ["Ga", 0.6667, 0.3333, 0.4743], ["Ga", 0.8333, 0.6667, 0.4743], ["Ga", 0.8333, 0.1667, 0.4743], ["N", 0.1667, 0.6667, 0.4611], ["N", 0.3333, 1.0, 0.4611], ["N", 0.1667, 0.1667, 0.4611], ["N", 0.3333, 0.5, 0.4611], ["N", 0.5, 0.8333, 0.4611], ["N", 0.5, 0.3333, 0.4611], ["N", 0.6667, 0.6667, 0.4611], ["N", 0.8333, 1.0, 0.4611], ["N", 0.6667, 0.1667, 0.4611], ["N", 0.8333, 0.5, 0.4611], ["N", 0.0, 0.8333, 0.4611], ["N", 1.0, 0.3333, 0.4611], ["Ga", 0.1667, 0.6667, 0.4205], ["Ga", 0.3333, 1.0, 0.4205], ["Ga", 0.1667, 0.1667, 0.4205], ["Ga", 0.3333, 0.5, 0.4205], ["Ga", 0.5, 0.8333, 0.4205], ["Ga", 0.5, 0.3333, 0.4205], ["Ga", 0.6667, 0.6667, 0.4205], ["Ga", 0.8333, 1.0, 0.4205], ["Ga", 0.6667, 0.1667, 0.4205], ["Ga", 0.8333, 0.5, 0.4205], ["Ga", 0.0, 0.8333, 0.4205], ["Ga", 1.0, 0.3333, 0.4205], ["N", 0.0, 0.5, 0.4072], ["N", 0.1667, 0.8333, 0.4072], ["N", 0.0, 0.0, 0.4072], ["N", 0.1667, 0.3333, 0.4072], ["N", 0.3333, 0.6667, 0.4072], ["N", 0.3333, 0.1667, 0.4072], ["N", 0.5, 0.5, 0.4072], ["N", 0.6667, 0.8333, 0.4072], ["N", 0.5, 0.0, 0.4072], ["N", 0.6667, 0.3333, 0.4072], ["N", 0.8333, 0.6667, 0.4072], ["N", 0.8333, 0.1667, 0.4072], ["Ga", 0.0, 0.5, 0.3666], ["Ga", 0.1667, 0.8333, 0.3666], ["Ga", 0.0, 0.0, 0.3666], ["Ga", 0.1667, 0.3333, 0.3666], ["Ga", 0.3333, 0.6667, 0.3666], ["Ga", 0.3333, 0.1667, 0.3666], ["Ga", 0.5, 0.5, 0.3666], ["Ga", 0.6667, 0.8333, 0.3666], ["Ga", 0.5, 0.0, 0.3666], ["Ga", 0.6667, 0.3333, 0.3666], ["Ga", 0.8333, 0.6667, 0.3666], ["Ga", 0.8333, 0.1667, 0.3666], ["N", 0.1667, 0.6667, 0.3533], ["N", 0.3333, 1.0, 0.3533], ["N", 0.1667, 0.1667, 0.3533], ["N", 0.3333, 0.5, 0.3533], ["N", 0.5, 0.8333, 0.3533], ["N", 0.5, 0.3333, 0.3533], ["N", 0.6667, 0.6667, 0.3533], ["N", 0.8333, 1.0, 0.3533], ["N", 0.6667, 0.1667, 0.3533], ["N", 0.8333, 0.5, 0.3533], ["N", 0.0, 0.8333, 0.3533], ["N", 1.0, 0.3333, 0.3533], ["H", 0.3333, 1.0, 0.3321], ["H", 0.1667, 0.1667, 0.3321], ["H", 0.3333, 0.5, 0.3321], ["H", 0.5, 0.8333, 0.3321], ["H", 0.6667, 0.6667, 0.3321], ["H", 0.6667, 0.1667, 0.3321], ["H", 0.8333, 0.5, 0.3321], ["H", 0.0, 0.8333, 0.3321], ["H", 1.0, 0.3333, 0.3321], ["Ga", 0.9988, 0.4992, 0.0021], ["Ga", 0.1637, 0.8309, 0.0033], ["Ga", 0.0062, 0.0001, 0.0013], ["Ga", 0.1676, 0.3359, 0.0011], ["Ga", 0.3338, 0.6697, 0.9985], ["Ga", 0.3333, 0.1673, 0.0031], ["Ga", 0.4959, 0.4946, 0.9955], ["Ga", 0.6797, 0.8343, 0.9944], ["Ga", 0.5063, 0.0105, 0.9988], ["Ga", 0.6684, 0.3355, 0.0029], ["Ga", 0.8322, 0.6667, 0.0021], ["Ga", 0.8368, 0.1655, 0.0003], ["N", 0.1682, 0.6658, 0.0145], ["N", 0.3347, 0.9982, 0.0136], ["N", 0.1661, 0.169, 0.0147], ["N", 0.3369, 0.5046, 0.0122], ["N", 0.5087, 0.8392, 0.0086], ["N", 0.502, 0.3364, 0.0137], ["N", 0.6607, 0.6633, 0.0114], ["N", 0.8364, 0.9977, 0.0125], ["N", 0.6723, 0.1697, 0.014], ["N", 0.8342, 0.5011, 0.015], ["N", 0.9986, 0.831, 0.0156], ["N", 0.0008, 0.3341, 0.0135], ["Ga", 0.1673, 0.6662, 0.0544], ["Ga", 0.3341, 0.9998, 0.0542], ["Ga", 0.1657, 0.1668, 0.0546], ["Ga", 0.3349, 0.5012, 0.053], ["Ga", 0.5023, 0.8344, 0.0519], ["Ga", 0.5006, 0.3354, 0.054], ["Ga", 0.6641, 0.666, 0.0526], ["Ga", 0.833, 0.9986, 0.0532], ["Ga", 0.6675, 0.1668, 0.0542], ["Ga", 0.8337, 0.5006, 0.0549], ["Ga", 0.9994, 0.833, 0.0551], ["Ga", 0.0001, 0.3331, 0.0541], ["N", 0.0, 0.5, 0.0672], ["N", 0.1667, 0.8333, 0.0672], ["N", 0.0, 0.0, 0.0672], ["N", 0.1667, 0.3333, 0.0672], ["N", 0.3333, 0.6667, 0.0672], ["N", 0.3333, 0.1667, 0.0672], ["N", 0.5, 0.5, 0.0672], ["N", 0.6667, 0.8333, 0.0672], ["N", 0.5, 0.0, 0.0672], ["N", 0.6667, 0.3333, 0.0672], ["N", 0.8333, 0.6667, 0.0672], ["N", 0.8333, 0.1667, 0.0672], ["Ga", 0.0, 0.5, 0.1078], ["Ga", 0.1667, 0.8333, 0.1078], ["Ga", 0.0, 0.0, 0.1078], ["Ga", 0.1667, 0.3333, 0.1078], ["Ga", 0.3333, 0.6667, 0.1078], ["Ga", 0.3333, 0.1667, 0.1078], ["Ga", 0.5, 0.5, 0.1078], ["Ga", 0.6667, 0.8333, 0.1078], ["Ga", 0.5, 0.0, 0.1078], ["Ga", 0.6667, 0.3333, 0.1078], ["Ga", 0.8333, 0.6667, 0.1078], ["Ga", 0.8333, 0.1667, 0.1078], ["N", 0.1667, 0.6667, 0.121], ["N", 0.3333, 1.0, 0.121], ["N", 0.1667, 0.1667, 0.121], ["N", 0.3333, 0.5, 0.121], ["N", 0.5, 0.8333, 0.121], ["N", 0.5, 0.3333, 0.121], ["N", 0.6667, 0.6667, 0.121], ["N", 0.8333, 1.0, 0.121], ["N", 0.6667, 0.1667, 0.121], ["N", 0.8333, 0.5, 0.121], ["N", 0.0, 0.8333, 0.121], ["N", 1.0, 0.3333, 0.121], ["Ga", 0.1667, 0.6667, 0.1616], ["Ga", 0.3333, 1.0, 0.1616], ["Ga", 0.1667, 0.1667, 0.1616], ["Ga", 0.3333, 0.5, 0.1616], ["Ga", 0.5, 0.8333, 0.1616], ["Ga", 0.5, 0.3333, 0.1616], ["Ga", 0.6667, 0.6667, 0.1616], ["Ga", 0.8333, 1.0, 0.1616], ["Ga", 0.6667, 0.1667, 0.1616], ["Ga", 0.8333, 0.5, 0.1616], ["Ga", 0.0, 0.8333, 0.1616], ["Ga", 1.0, 0.3333, 0.1616], ["N", 0.0, 0.5, 0.1749], ["N", 0.1667, 0.8333, 0.1749], ["N", 0.0, 0.0, 0.1749], ["N", 0.1667, 0.3333, 0.1749], ["N", 0.3333, 0.6667, 0.1749], ["N", 0.3333, 0.1667, 0.1749], ["N", 0.5, 0.5, 0.1749], ["N", 0.6667, 0.8333, 0.1749], ["N", 0.5, 0.0, 0.1749], ["N", 0.6667, 0.3333, 0.1749], ["N", 0.8333, 0.6667, 0.1749], ["N", 0.8333, 0.1667, 0.1749], ["Ga", 0.0, 0.5, 0.2155], ["Ga", 0.1667, 0.8333, 0.2155], ["Ga", 0.0, 0.0, 0.2155], ["Ga", 0.1667, 0.3333, 0.2155], ["Ga", 0.3333, 0.6667, 0.2155], ["Ga", 0.3333, 0.1667, 0.2155], ["Ga", 0.5, 0.5, 0.2155], ["Ga", 0.6667, 0.8333, 0.2155], ["Ga", 0.5, 0.0, 0.2155], ["Ga", 0.6667, 0.3333, 0.2155], ["Ga", 0.8333, 0.6667, 0.2155], ["Ga", 0.8333, 0.1667, 0.2155], ["N", 0.1667, 0.6667, 0.2288], ["N", 0.3333, 1.0, 0.2288], ["N", 0.1667, 0.1667, 0.2288], ["N", 0.3333, 0.5, 0.2288], ["N", 0.5, 0.8333, 0.2288], ["N", 0.5, 0.3333, 0.2288], ["N", 0.6667, 0.6667, 0.2288], ["N", 0.8333, 1.0, 0.2288], ["N", 0.6667, 0.1667, 0.2288], ["N", 0.8333, 0.5, 0.2288], ["N", 0.0, 0.8333, 0.2288], ["N", 1.0, 0.3333, 0.2288], ["H", 0.3333, 1.0, 0.25], ["H", 0.1667, 0.1667, 0.25], ["H", 0.3333, 0.5, 0.25], ["H", 0.5, 0.8333, 0.25], ["H", 0.6667, 0.6667, 0.25], ["H", 0.6667, 0.1667, 0.25], ["H", 0.8333, 0.5, 0.25], ["H", 0.0, 0.8333, 0.25], ["H", 1.0, 0.3333, 0.25], ["O", 0.968, 0.9041, 0.7543], ["O", 0.9742, 0.8241, 0.9238], ["O", 0.2793, 0.6649, 0.9616], ["O", 0.8327, 0.6528, 0.9637], ["O", 0.9233, 0.5824, 0.7603], ["Si", 0.1624, 0.3561, 0.9302], ["Si", 0.8279, 0.3224, 0.7286], ["O", 0.7899, 0.1485, 0.8046], ["O", 0.3835, 0.0219, 0.883], ["O", 0.6003, 0.9552, 0.7519], ["O", 0.4748, 0.094, 0.7442], ["Be", 0.9707, 0.2952, 0.627], ["O", 0.8821, 0.5126, 0.8605], ["Be", 0.501, 0.9986, 0.8715], ["O", 0.139, 0.799, 0.9645], ["O", 0.9556, 0.4735, 0.808], ["Be", 0.3116, 0.2958, 0.9528], ["O", 0.8551, 0.15, 0.6157], ["O", 0.4854, 0.3529, 0.6604], ["Be", 0.7343, 0.7452, 0.875], ["O", 0.2319, 0.8481, 0.6194], ["O", 0.6164, 0.8767, 0.8056], ["O", 0.4146, 0.9586, 0.7923], ["Be", 0.7534, 0.3672, 0.8676], ["Be", 0.643, 0.7746, 0.8208], ["O", 0.6288, 0.6444, 0.8046], ["Si", 0.1199, 0.9716, 0.7395], ["O", 0.872, 0.5288, 0.6601], ["O", 0.1836, 0.3302, 0.9635], ["O", 0.1435, 0.5519, 0.7673], ["O", 0.5094, 0.6849, 0.9365], ["O", 0.8724, 0.7464, 0.8742], ["Si", 0.5711, 0.8328, 0.7741], ["Si", 0.7233, 0.976, 0.8877], ["O", 0.9413, 0.9668, 0.6169], ["Be", 0.3664, 0.973, 0.634], ["Si", 0.8422, 0.9314, 0.7464], ["Be", 0.868, 0.8041, 0.9507], ["O", 0.4931, 0.2133, 0.9256], ["O", 0.2295, 0.1792, 0.6734], ["Si", 0.9867, 0.4943, 0.7759], ["Be", 0.5636, 0.9441, 0.6371], ["Be", 0.2896, 0.7579, 0.6326], ["O", 0.6994, 0.8018, 0.7609], ["O", 0.5511, 0.5091, 0.903], ["O", 0.1601, 0.4655, 0.6698], ["O", 0.3912, 0.0716, 0.6607], ["O", 0.9889, 0.5276, 0.9637], ["Be", 0.6549, 0.6463, 0.7744], ["Be", 0.3553, 0.635, 0.9374], ["O", 0.1078, 0.7859, 0.877], ["Si", 0.7242, 0.1166, 0.8347], ["O", 0.8397, 0.0789, 0.9102], ["Si", 0.227, 0.9455, 0.8675], ["Be", 0.4961, 0.5374, 0.93], ["Si", 0.6209, 0.2277, 0.9438], ["O", 0.2256, 0.9944, 0.7643], ["O", 0.7467, 0.8383, 0.9576], ["O", 0.612, 0.3176, 0.8809], ["Be", 0.5978, 0.5859, 0.8338], ["Si", 0.8285, 0.9998, 0.6299], ["O", 0.8429, 0.6749, 0.6203], ["O", 0.7418, 0.2409, 0.9236], ["O", 0.9678, 0.3921, 0.7097], ["O", 0.0091, 0.3291, 0.9237], ["Be", 0.8453, 0.5214, 0.9591], ["O", 0.5211, 0.089, 0.9633], ["Si", 0.5718, 0.0433, 0.7291], ["Si", 0.1793, 0.2223, 0.701], ["O", 0.3076, 0.8166, 0.7463], ["Si", 0.1069, 0.9037, 0.9446], ["Be", 0.286, 0.6734, 0.762], ["Be", 0.4641, 0.1821, 0.8928], ["Be", 0.356, 0.7995, 0.7167], ["Be", 0.2234, 0.1655, 0.8947], ["O", 0.7475, 0.4075, 0.7252], ["O", 0.3205, 0.174, 0.9662], ["O", 0.8293, 0.993, 0.6623], ["Be", 0.8487, 0.1723, 0.776], ["O", 0.3173, 0.6553, 0.7073], ["O", 0.7901, 0.2758, 0.8485], ["O", 0.7224, 0.1648, 0.7183], ["O", 0.7747, 0.032, 0.8562], ["O", 0.8831, 0.3267, 0.7609], ["O", 0.7157, 0.8315, 0.8996], ["Be", 0.4844, 0.9953, 0.6727], ["O", 0.4777, 0.9415, 0.7037], ["O", 0.4282, 0.6929, 0.7691], ["O", 0.1236, 0.8768, 0.7148], ["O", 0.7139, 0.3158, 0.6221], ["O", 0.663, 0.5456, 0.7557], ["O", 0.131, 0.3381, 0.6209], ["O", 0.2484, 0.9948, 0.9291], ["Be", 0.8603, 0.415, 0.6403], ["Be", 0.1361, 0.6571, 0.9587], ["Be", 0.6336, 0.1663, 0.6339], ["O", 0.2073, 0.2423, 0.9206], ["O", 0.5745, 0.9614, 0.8929], ["O", 0.6626, 0.8939, 0.6197], ["Be", 0.8053, 0.7623, 0.6951], ["O", 0.8763, 0.0825, 0.7559], ["O", 0.5513, 0.0438, 0.8407], ["Si", 0.8406, 0.6503, 0.6528], ["O", 0.1355, 0.0169, 0.8808], ["Si", 0.5182, 0.3993, 0.8783], ["O", 0.3173, 0.1736, 0.6211], ["O", 0.0209, 0.9534, 0.9652], ["Be", 0.9957, 0.7694, 0.7008], ["O", 0.5109, 0.0425, 0.6154], ["O", 0.2806, 0.6281, 0.6199], ["O", 0.8397, 0.1541, 0.9631], ["O", 0.272, 0.5075, 0.9196], ["O", 0.4545, 0.4447, 0.9579], ["O", 0.5334, 0.4485, 0.8473], ["O", 0.2663, 0.3872, 0.7083], ["O", 0.1571, 0.1248, 0.7268], ["O", 0.3711, 0.2508, 0.8829], ["O", 0.8494, 0.6776, 0.7163], ["Si", 0.5285, 0.5141, 0.6534], ["Si", 0.3567, 0.1958, 0.6535], ["Si", 0.008, 0.3407, 0.6822], ["O", 0.7037, 0.3681, 0.9639], ["Be", 0.951, 0.6683, 0.8671], ["O", 0.6424, 0.7246, 0.8504], ["Be", 0.0059, 0.852, 0.8908], ["O", 0.9319, 0.788, 0.673], ["O", 0.9049, 0.3018, 0.6569], ["O", 0.9976, 0.4592, 0.6193], ["O", 0.8256, 0.9087, 0.7115], ["O", 0.6863, 0.6223, 0.6662], ["Be", 0.8817, 0.0339, 0.6902], ["Be", 0.4088, 0.9891, 0.8222], ["Si", 0.7931, 0.5564, 0.7404], ["Be", 0.3725, 0.1046, 0.9449], ["Si", 0.3042, 0.528, 0.6904], ["Be", 0.1609, 0.4867, 0.6304], ["O", 0.4321, 0.5619, 0.6702], ["O", 0.0182, 0.1981, 0.6924], ["O", 0.2714, 0.9561, 0.836], ["O", 0.6314, 0.0745, 0.6578], ["Be", 0.8967, 0.4284, 0.8357], ["O", 0.5185, 0.5326, 0.621], ["Si", 0.3541, 0.9654, 0.7633], ["Be", 0.6562, 0.7963, 0.9304], ["Si", 0.8587, 0.1977, 0.9312], ["O", 0.4103, 0.8579, 0.6511]]}, "definitions": "The barrier for holes is the channel's valence edge less the insulator's, and that for electrons is the insulator's conduction edge less the channel's. By our own rule, the glass's valence edge passes over one filled level for every 20 anions, which in oxides usually puts it 0.2 to 0.7 eV under the highest, and with nitrogen can put it further. Its conduction edge passes over up to as many empty levels that are spread over fewer than ten atoms.", "run_times": ["r²SCAN and HSE06 on the channel's crystal (4 atoms): 11 s on 16 vCPUs (Intel Xeon).", "melt, quench and vibrations of the glass with PET-MAD, 6 runs (132 atoms): 2,958 to 4,995 s each on 4 vCPUs (AMD EPYC).", "r²SCAN relaxation of the glass in the DFT code, 6 runs (132 atoms): 100 to 735 s each on 16 vCPUs (AMD EPYC, Intel Xeon).", "levels of the glass in the DFT code, once with HSE06 and twice with dielectric-dependent PBE0, 6 runs (132 atoms): 166 to 368 s each on 16 vCPUs (AMD EPYC, Intel Xeon).", "melt and quench of the insulator on the channel with PET-MAD, 10 runs (314 atoms): 649 to 1,782 s each on 16 vCPUs (AMD EPYC, Intel Xeon).", "r²SCAN relaxation of the stack in the DFT code, 10 runs (404 atoms): 347 to 1,100 s each on 16 vCPUs (AMD EPYC, Intel Xeon)."]}